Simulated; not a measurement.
{"formula": "Co3N", "space_group": "P6_322", "property": "vacancy", "of": {"defect": "Co vacancy", "charge": 0}, "method": {"name": "r²SCAN supercell, relaxed in a fixed cell", "program": "dft", "known_error": "In 25 pure metals the vacancy's energy was 0.3 eV from the measured one on average and up to 1.1 eV off; no alloy or metallic compound was checked, and of magnetic compounds only two oxides, whose O vacancies were 0.3 and 0.9 eV too high."}, "notes": ["It is in an antiferromagnetic supercell of 64 atoms that repeats every 9.1 Å.", "The remaining notes are on the crystal's structure and ground state.", "r²SCAN can give a metal moments that are too large, or that the real one lacks, and can choose the wrong order.", "r²SCAN puts the magnetic metals Cr, Fe and Co too low in energy beside many of their compounds, so this crystal's energy above the hull may be too high."], "caution": "Some of these results are doubtful; see the notes after them.", "structure": {"cell": {"a": 4.538, "c": 4.339}, "sites": [["Co", "6g", 0.3263, 0, 0], ["N", "2c", "1/3", "2/3", 0.25]], "relaxed_in": "r²SCAN", "starting_structure": "a calculated one from the Materials Cloud three-dimensional crystals database, as copied in the data set Massive Atomic Diversity"}, "values": {"formation_energy_with_its_atom_put_in_its_element_eV": 0.58, "the_same_with_no_atom_moved_eV": 0.73, "element_as": "ferromagnetic fcc Co (space group Fm-3m, lower in r²SCAN than its usual form)", "change_of_net_moment_muB": 1.7}, "ground_state": {"method": "r²SCAN", "program": "dft", "energy_above_hull_meV_per_atom": 174, "magnetic_order": "antiferromagnetic"}, "notes_on_the_results": {"notes": ["Relaxing moves the nearest atoms: 2 N by under 0.01 Å on average.", "A learned potential (PET-OMat) gave DFT its first guess, and found no other low minimum by pushing the atoms around this vacancy.", "The crystal lies above a mixture that has elemental Co, so Co's chemical potential in it may be above the element's, which would raise the energy by as much.", "The remaining notes are on the crystal's structure and ground state.", "In its magnetic order, a distortion shifts atoms by up to 0.03 Å, which is averaged out in the structure that is given."]}, "run_times": {"this_property": ["The learned potential PET-OMat, relaxations of a supercell with a vacancy (63 atoms, 1 defect position): 23 s on 16 vCPUs (Intel Xeon).", "r²SCAN relaxation in a fixed cell, 2 runs (3×3×3 k-mesh, spin-polarised, 5 steps): 4.2 min (64 atoms) and 4.3 min (63 atoms) on 16 vCPUs (AMD EPYC).", "r²SCAN single point (16 atoms, 960 k-points, spin-polarised): 10 s on one H100 GPU.", "r²SCAN single point (16 atoms, 108 k-points, spin-polarised): 31 s on 4 vCPUs (AMD EPYC).", "r²SCAN single point (63 atoms, 3×3×3 k-mesh, spin-polarised): 2.9 min on 16 vCPUs (AMD EPYC).", "r²SCAN single point (63 atoms, 240 k-points, spin-polarised): 11 min on 32 vCPUs (AMD EPYC).", "Together these used 9.0 vCPU-hours and 10 s of an H100.", "Its runs, timed or not, include those on the perfect crystal, but not any shared ones behind its element's energy."]}}